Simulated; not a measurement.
{"title": "Later ligand exchange, on amorphous SiO₂ with 4.1 OH per nm²: first SiCl₄ binds at O–H and loses Cl as HCl; then the grafted group loses Cl as HCl to another O–H; and in this step the grafted group loses Cl as HCl to another O–H", "sort": "later ligand exchange", "process": "Steps of this sort occur in a precursor's half-cycle of atomic layer deposition. These molecules and this surface are one of many combinations that were calculated for comparison, and need not be a working process.", "equation": "O–H* + (O)₂SiCl₂* → (O)₃SiCl* + HCl", "notation": "A star marks what is bound to the surface. The atoms before a grafted atom count the surface's hydrogens that its ligands have taken, and it may be bonded to more.", "surface": "amorphous SiO₂ with 4.1 OH per nm², carrying the product of O–H* + SiCl₄ → O–SiCl₃* + HCl, and then of O–H* + O–SiCl₃* → (O)₂SiCl₂* + HCl. Its Si atom is bonded to two O of the face's own", "molecules": ["SiCl₄, silicon tetrachloride", "HCl, hydrogen chloride"], "series": [{"series": "on several surfaces: first SiCl₄ binds at X–H and loses Cl as HCl; then the grafted group loses Cl as HCl to another X–H; and in this step the grafted group loses Cl as HCl to another X–H", "what_changes": "the surface", "here": "amorphous SiO₂ with 4.1 OH per nm²"}, {"series": "on amorphous SiO₂ with 4.1 OH per nm²: first MCl₄ binds at O–H and loses Cl as HCl; then the grafted group loses Cl as HCl to another O–H; and in this step the grafted group loses Cl as HCl to another O–H", "what_changes": "the central atom M", "here": "Si"}, {"series": "on amorphous SiO₂ with 4.1 OH per nm²: first SiL₄ binds at O–H and loses L as HL; then the grafted group loses L as HL to another O–H; and in this step the grafted group loses L as HL to another O–H", "what_changes": "the ligand L", "here": "Cl"}, {"series": "on amorphous SiO₂ with 4.1 OH per nm²: first a precursor of Si binds at O–H and loses Cl as HCl; then the grafted group loses Cl as HCl to another O–H; and in this step the grafted group loses Cl as HCl to another O–H", "what_changes": "the rest of the precursor", "here": "SiCl₄"}, {"series": "on amorphous SiO₂ with 4.1 OH per nm²: SiCl₄ loses one Cl after another, the first as it arrives from the gas", "what_changes": "the number of ligands already lost", "here": 2}], "method": {"slab": "The slab was cut from a glass that the learned potential PET-MAD-S 1.6 quenched from the melt, and that r²SCAN+rVV10 relaxed to zero stress. Its lower part is held, and the cut bonds there are capped with H or OH. That potential chose which silanols to condense, and annealed the top, and r²SCAN+rVV10 then chose among several forms. This is one patch of 1.5 nm² of one glass, whose sites differ from each other and from other patches'. It has strained small rings, and hollows about 5 Å deep. The first exchange was kept to silanols with another Si's within 3.2 Å, so that a second is in reach. For this record DFT relaxed all but the 34 held atoms of the slab's 102 (Si₃₀H₁₀O₆₀Cl₂), in a periodic cell of 12.05 by 12.04 Å at 91° (1.45 nm²) that is 25 Å high.", "dft": "Plane-wave PAW DFT in our DFT code, with a cutoff of 540 eV (around which the plane waves fade out), the Γ point alone, Gaussian smearing of 0.01 eV and a dipole correction. Each gas is one molecule in a box, at the same cutoff. Structures were converged on r²SCAN+rVV10's own forces, to 0.03 eV/Å unless a doubt says otherwise, by our optimiser, in which a learned potential only chooses the next point. Each energy is then a single point with a search for lower electronic states, magnetic ones included. The values in HSE06-D3(BJ), rev-vdW-DF2, RPBE and ωB97M-V are such single points on r²SCAN+rVV10's structures, and not those methods' own minima or saddles. RPBE has no dispersion term, so can put a state that dispersion binds, as it does a large adsorbed molecule, far too high.", "search": "Paths were searched with the potential PET-MAD (PET-MAD-S 1.6, learned from r²SCAN without spin), with D3(BJ) added. From 6 choices of reacting atoms it relaxed 224 poses with the bonds half made, tried to climb from 32 of them to saddles, and drove the bonds from 20 other starts, and found 48 paths, repeats included. A second learned potential made 157 further searches for saddles. The path that is given began as the second potential's proposal. 5 of the lowest paths were then tried in DFT. The record gives one that runs downhill from the gas if there is one, and otherwise the lowest, preferring those without side reactions. Each saddle has a negative curvature in DFT, and was followed down on both sides. A lower path, or another reaction altogether, may exist.", "clusters": "A value “on a cluster” is the slab's in ωB97M-V, plus the named method's less ωB97M-V's on H6Cl2O3Si2, which is cut from each structure around the reacting atoms, with H on its 5 cut bonds. A gas is its own cluster. Those runs are our DFT code's, all-electron and scalar-relativistic, with the functionals in x2c-TZVPPall with added diffuse functions, and with no counterpoise correction. CCSD(T) is on restricted Hartree–Fock orbitals, with a frozen core and frozen natural orbitals, in x2c-TZVPPall, and MP2 adds the step to x2c-QZVPPall with diffuse functions, without extrapolating. Whatever the cluster leaves out, such as most of a molecule's binding by dispersion, stays the hybrid's. As a test of the cut, the change from r²SCAN+rVV10 to ωB97M-V in the barrier differs by 0.02 eV between cluster and slab, or 1% of that value.", "zero_point_terms": "They are harmonic, from the vibrations of 8 atoms at and around the reacting bonds, with all the others held. Each is for r²SCAN+rVV10's own states, and needn't suit a method whose value is between others.", "warnings": "The optimiser's points go through the program's interface for dynamics, which can warn of a trajectory's energy whenever the search jumps to an unrelated structure. A real change of electronic state at a given structure shows against its single point, and is then listed as a doubt."}, "known_errors": ["This sort of step missed our check against measurements. Against 4 measured apparent activation energies, of silanes with silica's OH and of water with Al–CH₃, with zero-point terms added, r²SCAN+rVV10 was off by 0.27 eV on average (31% of their mean size), and too low in 2. On the same structures the error was 0.26 eV (30%) in HSE06-D3(BJ), 0.28 eV (33%) in rev-vdW-DF2, 0.48 eV (56%) in RPBE. Of 5 differences over 0.3 eV between those cases, r²SCAN+rVV10 had the right sign in 3, and was off by 0.45 eV (55%) on average. One reference was measured in supercritical CO₂, and one is our slope through two measured rates. No barrier of a metal precursor, or on a nitride, was checked. As a rough test of energies, one molecule's ligand exchanges in r²SCAN+rVV10 released this share of a whole cycle's measured heat, which includes the film's condensation: 72% for Al₂O₃.", "In 97 random steps of this kind, searched with one potential, a second search with twice the tries found a path more than 0.1 eV lower, or one with no barrier, in 16, where barriers averaged 0.9 eV. Three slower ones hadn't ended, and neither search can find a mechanism that wasn't among its routes.", "On our structures, mostly of non-metals, VASP's single points repeated 133 of r²SCAN+rVV10's barriers to 0.008 eV on average (1% of their mean size), and 159 reaction energies to 0.012 eV (1%). A finer k-mesh moved such values by under 0.01 eV on average (under 1%), and by 0.17 eV at most.", "Energies are electronic ones, extrapolated to no smearing, with no zero-point, thermal or entropy terms and no spin–orbit coupling. They hold for this slab and coverage, and the slab's size wasn't varied for this case."], "doubts": ["Some of these results are doubtful; see the notes after them."], "reacting_bonds": {"site_and_mechanism": "at an OH bonded to one Si, with that group's own hydrogen", "bonds_to_form": ["H93–Cl101", "Si100–O92"], "bonds_to_break": ["O92–H93", "Si100–Cl101"]}, "outcome": "One saddle was found on the path.", "values": [{"quantity": "barrier", "definition": "The energy of the saddle less that of the surface before the step. The path itself starts 0.39 eV above the latter, and no barrier between those two was calculated.", "eV": {"r²SCAN+rVV10": 1.96, "CCSD(T) on a cluster": 2.11, "HSE06-D3(BJ)": 2.05, "rev-vdW-DF2": 1.89, "RPBE": 2.22, "ωB97M-V": 2.03}, "agreement": "The slab's 4 methods with dispersion span 0.16 eV, or 8% of r²SCAN+rVV10's value.", "zero_point_term_to_add_eV": {"r²SCAN+rVV10": -0.1}}, {"quantity": "reverse barrier", "definition": "The energy of the saddle less that of the path's end.", "eV": {"r²SCAN+rVV10": 1.17, "CCSD(T) on a cluster": 1.41, "HSE06-D3(BJ)": 1.21, "rev-vdW-DF2": 1.14, "RPBE": 1.18, "ωB97M-V": 1.3}, "agreement": "The slab's 4 methods with dispersion span 0.16 eV, or 14% of r²SCAN+rVV10's value.", "zero_point_term_to_add_eV": {"r²SCAN+rVV10": -0.01}}, {"quantity": "reaction energy", "definition": "The energy of the products apart less that of the surface before the step. It's negative where the step releases energy. The surface after was relaxed from this path's end, and may not be in its lowest form.", "eV": {"r²SCAN+rVV10": 1.07, "CCSD(T) on a cluster": 0.97, "HSE06-D3(BJ)": 1.15, "rev-vdW-DF2": 1.01, "RPBE": 0.97, "ωB97M-V": 1.0}, "agreement": "The slab's 4 methods with dispersion agree on the sign, and span 0.15 eV, or 14% of r²SCAN+rVV10's value. RPBE, without dispersion, has the same sign as r²SCAN+rVV10.", "zero_point_term_to_add_eV": {"r²SCAN+rVV10": -0.13}}, {"quantity": "reaction energy before anything leaves", "definition": "The energy of the path's end less that of the surface before the step.", "eV": {"r²SCAN+rVV10": 0.8, "CCSD(T) on a cluster": 0.7, "HSE06-D3(BJ)": 0.84, "rev-vdW-DF2": 0.75, "RPBE": 1.03, "ωB97M-V": 0.73}, "agreement": "The slab's 4 methods with dispersion agree on the sign, and span 0.11 eV, or 14% of r²SCAN+rVV10's value. RPBE, without dispersion, has the same sign as r²SCAN+rVV10.", "zero_point_term_to_add_eV": {"r²SCAN+rVV10": -0.09}}, {"quantity": "desorption energy of what leaves", "definition": "The energy of the products apart less that of the path's end. It includes the surface's relaxation afterwards, and no barrier to it was searched for.", "eV": {"r²SCAN+rVV10": 0.28, "CCSD(T) on a cluster": 0.27, "HSE06-D3(BJ)": 0.3, "rev-vdW-DF2": 0.25, "RPBE": -0.06, "ωB97M-V": 0.27}, "agreement": "The slab's 4 methods with dispersion agree on the sign, and span 0.05 eV, or 18% of r²SCAN+rVV10's value. RPBE, without dispersion, has the opposite sign to r²SCAN+rVV10.", "zero_point_term_to_add_eV": {"r²SCAN+rVV10": -0.04}}], "rate_constants": {"about": "log₁₀ of rates in s⁻¹ over one saddle at one site, by harmonic transition-state theory. Each takes its method's energies, and r²SCAN+rVV10's quantum vibrations of the atoms that the zero-point terms cover, with those under 50 cm⁻¹ raised to that. The spread is that of the methods with dispersion. It isn't the whole error, since tunnelling, other paths, anharmonic motion and the other atoms' entropy are left out. None is given where a barrier is too low for the theory, or from a molecule that the method binds by under 3kT. They haven't been checked against measurements, and aren't rates of growth or etching.", "tables": [{"of": "From the surface before the step over the saddle.", "rates": [{"celsius": 100, "log10_per_second": {"r²SCAN+rVV10": -13.1, "CCSD(T) on a cluster": -15.1, "HSE06-D3(BJ)": -14.3, "rev-vdW-DF2": -12.1, "RPBE": -16.5, "ωB97M-V": -13.9}, "spread_in_decades": 3.0}, {"celsius": 200, "log10_per_second": {"r²SCAN+rVV10": -7.8, "CCSD(T) on a cluster": -9.4, "HSE06-D3(BJ)": -8.7, "rev-vdW-DF2": -7.0, "RPBE": -10.5, "ωB97M-V": -8.4}, "spread_in_decades": 2.4}, {"celsius": 300, "log10_per_second": {"r²SCAN+rVV10": -4.3, "CCSD(T) on a cluster": -5.6, "HSE06-D3(BJ)": -5.1, "rev-vdW-DF2": -3.7, "RPBE": -6.5, "ωB97M-V": -4.9}, "spread_in_decades": 1.9}, {"celsius": 400, "log10_per_second": {"r²SCAN+rVV10": -1.9, "CCSD(T) on a cluster": -3.0, "HSE06-D3(BJ)": -2.6, "rev-vdW-DF2": -1.3, "RPBE": -3.8, "ωB97M-V": -2.3}, "spread_in_decades": 1.7}]}, {"of": "Backwards from the path's end over the saddle. The molecule can desorb instead, so this doesn't rank gases by how readily they react.", "rates": [{"celsius": 100, "log10_per_second": {"r²SCAN+rVV10": -4.0, "CCSD(T) on a cluster": -7.3, "HSE06-D3(BJ)": -4.6, "rev-vdW-DF2": -3.6, "RPBE": null, "ωB97M-V": -5.7}, "spread_in_decades": 3.7}, {"celsius": 200, "log10_per_second": {"r²SCAN+rVV10": -0.8, "CCSD(T) on a cluster": -3.4, "HSE06-D3(BJ)": -1.2, "rev-vdW-DF2": -0.4, "RPBE": null, "ωB97M-V": -2.1}, "spread_in_decades": 3.0}, {"celsius": 300, "log10_per_second": {"r²SCAN+rVV10": 1.4, "CCSD(T) on a cluster": -0.8, "HSE06-D3(BJ)": 1.0, "rev-vdW-DF2": 1.6, "RPBE": null, "ωB97M-V": 0.2}, "spread_in_decades": 2.4}, {"celsius": 400, "log10_per_second": {"r²SCAN+rVV10": 2.8, "CCSD(T) on a cluster": 1.0, "HSE06-D3(BJ)": 2.5, "rev-vdW-DF2": 3.1, "RPBE": null, "ωB97M-V": 1.9}, "spread_in_decades": 2.1}]}]}, "notes": ["Where two minima follow each other on the path, the saddle between them wasn't located. They can differ in conformation or in bonding.", "A separate search over sites and conformers found no product of this equation alone that lies more than 0.05 eV below this path's."], "states": {"about": "All of these are r²SCAN+rVV10's, unless a key names another method. An atom's number is its place in the cell, and a bonded neighbour is any atom within about 1.3 times the sum of the covalent radii, which at a saddle can be a mere contact. Energies count from the surface before the step, with any arriving gas far away. An imaginary wavenumber is from DFT's curvature along a direction that the optimiser's model gave, so its size is a lower limit. Stiff vibrations are the harmonic ones above 1300 cm⁻¹, of the atoms around the reacting bonds alone. A slab's gap and edges are those of the whole thin slab at its k-points, surface states and underside included, so they aren't the material's own. Where a molecule has no bound empty level, its LUMO is a state of its box. The dipole is the whole cell's, and is positive where its positive end is on top.", "in_order": [{"state": "the surface before the step", "is": "a minimum", "energy_eV": 0.0, "lengths_Å": {"H93–Cl101": 5.55, "Si100–O92": 4.73, "O92–H93": 0.96, "Si100–Cl101": 2.02}, "stiff_vibrations_per_cm": [3835], "bonded_neighbours_Å": {"O92": "H93 0.96, Si71 1.61", "H93": "O92 0.96", "Si100": "O99 1.62, O96 1.64, Cl102 2.02, Cl101 2.02", "Cl101": "Si100 2.02"}, "bader_charges_e": {"O92": -1.44, "H93": 0.61, "Si100": 3.21, "Cl101": -0.77}, "gap_eV": {"r²SCAN+rVV10": 6.34, "HSE06-D3(BJ)": 7.47}, "band_edges_from_the_vacuum_eV": {"r²SCAN+rVV10": {"highest_filled": -8.42, "lowest_empty": -2.07}, "HSE06-D3(BJ)": {"highest_filled": -9.33, "lowest_empty": -1.87}}, "dipole_e_Å": -0.64}, {"state": "the path's start", "is": "a minimum", "energy_eV": 0.39, "lengths_Å": {"H93–Cl101": 3.16, "Si100–O92": 3.62, "O92–H93": 0.96, "Si100–Cl101": 2.02}}, {"state": "intermediate 1", "is": "a minimum", "energy_eV": 1.91, "lengths_Å": {"H93–Cl101": 1.99, "Si100–O92": 1.93, "O92–H93": 0.99, "Si100–Cl101": 2.25}}, {"state": "the saddle", "is": "a saddle", "energy_eV": 1.96, "lengths_Å": {"H93–Cl101": 1.69, "Si100–O92": 1.8, "O92–H93": 1.09, "Si100–Cl101": 2.5}, "angles_deg": {"O92–H93–Cl101": 135, "Si100–Cl101–H93": 59, "H93–O92–Si100": 94, "Cl101–Si100–O92": 72}, "imaginary_wavenumber_per_cm": 230, "stiff_vibrations_per_cm": [1998], "bonded_neighbours_Å": {"O92": "H93 1.09, Si71 1.71, Si100 1.80", "H93": "O92 1.09, Cl101 1.69", "Si100": "O99 1.63, O96 1.70, O92 1.80, Cl102 2.06, Cl101 2.50", "Cl101": "H93 1.69, Si100 2.50"}, "bader_charges_e": {"O92": -1.56, "H93": 0.61, "Si100": 3.21, "Cl101": -0.66}, "gap_eV": {"r²SCAN+rVV10": 5.21, "HSE06-D3(BJ)": 6.1}, "dipole_e_Å": -0.83}, {"state": "the path's end", "is": "a minimum", "energy_eV": 0.8, "lengths_Å": {"H93–Cl101": 1.29, "Si100–O92": 1.65, "O92–H93": 1.96, "Si100–Cl101": 4.32}, "stiff_vibrations_per_cm": [2780], "bonded_neighbours_Å": {"O92": "Si100 1.65, Si71 1.67", "H93": "Cl101 1.29", "Si100": "O99 1.64, O96 1.64, O92 1.65, Cl102 2.03", "Cl101": "H93 1.29"}, "bader_charges_e": {"O92": -1.66, "H93": 0.34, "Si100": 3.27, "Cl101": -0.36}, "gap_eV": {"r²SCAN+rVV10": 6.23, "HSE06-D3(BJ)": 7.15}, "dipole_e_Å": -0.52}, {"state": "the surface after the step", "is": "a minimum", "lengths_Å": {"Si100–O92": 1.64}, "bonded_neighbours_Å": {"O92": "Si100 1.64, Si71 1.65", "Si100": "O99 1.64, O92 1.64, O96 1.65, Cl102 2.03"}, "bader_charges_e": {"O92": -1.66, "Si100": 3.27}, "gap_eV": {"r²SCAN+rVV10": 6.3, "HSE06-D3(BJ)": 7.32}, "band_edges_from_the_vacuum_eV": {"r²SCAN+rVV10": {"highest_filled": -8.28, "lowest_empty": -1.99}, "HSE06-D3(BJ)": {"highest_filled": -9.09, "lowest_empty": -1.78}}, "dipole_e_Å": -0.5}, {"state": "the leaving gas", "is": "a molecule of HCl", "lengths_Å": {"H93–Cl101": 1.28}, "stiff_vibrations_per_cm": [2971], "bonded_neighbours_Å": {"H93": "Cl101 1.28", "Cl101": "H93 1.28"}, "bader_charges_e": {"H93": 0.29, "Cl101": -0.29}, "homo_lumo_gap_eV": {"r²SCAN+rVV10": 7.77, "HSE06-D3(BJ)": 8.29}}]}, "structures": {"about": "Positions in Å of the reacting groups and the atoms that hold them, with the vacuum along +z. The slab is periodic in its plane, so two bonded atoms may be printed a cell apart. The minima and saddles are r²SCAN+rVV10's.", "the path's start": "Si71 10.23 0.57 14.49; O92 10.99 0.63 15.91; H93 11.85 0.22 15.99; O96 9.64 4.40 14.70; O99 11.39 5.74 16.06; Si100 10.84 4.25 15.80; Cl101 12.48 3.22 15.24; Cl102 10.12 3.46 17.54", "the saddle": "Si71 10.14 1.09 14.46; O92 10.82 2.05 15.70; H93 11.67 1.95 16.37; O96 9.40 4.12 14.86; O99 11.60 5.05 15.66; Si100 10.61 3.81 16.01; Cl101 12.56 3.00 17.35; Cl102 9.51 3.98 17.75", "the path's end": "Si71 10.22 1.15 14.54; O92 10.89 2.14 15.71; H93 12.77 1.71 15.99; O96 9.23 4.10 14.81; O99 11.58 4.85 15.57; Si100 10.44 3.72 15.86; Cl101 13.96 1.23 15.82; Cl102 9.83 3.94 17.78"}, "notes_on_the_results": {"doubts": ["Intermediate 1 lies 1.52 eV above the path's start. No path up to it was converged, so a higher saddle may lie there.", "The step draws O96 and O92, which are to hold Si100, from 5.3 to 2.7 Å apart. Its energies include any strain of that, and may be far lower at a closer pair."]}, "run_times": ["search for the lowest product with the learned potential PET-MAD and D3(BJ), 3 runs (102 to 106 atoms): 414 to 965 s each on 16 vCPUs (AMD EPYC).", "first guesses at the step's saddles with the learned potential PET-MAD and D3(BJ), 3 runs (102 to 106 atoms): 374 to 781 s each on 16 vCPUs (AMD EPYC).", "relaxations with a learned potential, and not DFT, 3 runs (100 to 104 atoms): 10 to 41 s each on one shared H100.", "checks of the proposed structures with the learned potential PET-MAD and D3(BJ), 4 runs (102 to 106 atoms): 36 to 165 s each on 8 vCPUs (AMD EPYC, Intel Xeon).", "r²SCAN+rVV10 relaxation in our DFT code, with the learned potential PET-MAD choosing the steps, 15 runs (100 to 104 atoms): 42 to 117 s each on 16 vCPUs (AMD EPYC, Intel Xeon).", "r²SCAN+rVV10 single point in our DFT code, with a search for lower electronic states, 19 runs (100 to 104 atoms): 40 to 201 s each on 16 vCPUs (AMD EPYC, Intel Xeon).", "r²SCAN+rVV10 relaxation of a molecule in our DFT code, with the learned potential PET-MAD choosing the steps, 2 runs (2 to 5 atoms): 15 to 17 s each on 8 vCPUs (AMD EPYC).", "r²SCAN+rVV10 single point of a molecule in our DFT code, with a search for lower electronic states, 2 runs (2 to 5 atoms): 19 to 51 s each on 8 vCPUs (AMD EPYC, Intel Xeon).", "search for the step's paths with the learned potential PET-MAD and D3(BJ) (102 atoms): 4,241 s on 16 vCPUs (AMD EPYC).", "searches for saddles and their ends with a learned potential, and not DFT, 3 runs (102 atoms): 23 to 196 s each on one shared H100.", "turning groups about their bonds, with no energies: 2 s on 4 vCPUs (Intel Xeon).", "r²SCAN+rVV10 search for saddles and their ends in our DFT code, with the learned potential PET-MAD choosing the steps (102 atoms): 758 s on 16 vCPUs (AMD EPYC).", "rev-vdW-DF2 single point of a molecule in our DFT code, with a search for lower electronic states (2 atoms): 45 s on 8 vCPUs (Intel Xeon).", "RPBE single point of a molecule in our DFT code, with a search for lower electronic states (2 atoms): 28 s on 8 vCPUs (Intel Xeon).", "HSE06-D3(BJ) single point of a molecule in our DFT code, with a search for lower electronic states (2 atoms): 35 s on 8 vCPUs (AMD EPYC).", "ωB97M-V single point of a molecule in our DFT code, with a search for lower electronic states (2 atoms): 104 s on 8 vCPUs (Intel Xeon).", "rev-vdW-DF2 single point in our DFT code, with a search for lower electronic states (102 atoms): 76 s on 16 vCPUs (Intel Xeon).", "RPBE single point in our DFT code, with a search for lower electronic states (102 atoms): 61 s on 16 vCPUs (Intel Xeon).", "HSE06-D3(BJ) single point in our DFT code, with a search for lower electronic states (102 atoms): 13 s on one H100.", "ωB97M-V single point in our DFT code, with a search for lower electronic states (102 atoms): 29 s on one H100.", "rev-vdW-DF2 single points on 3 structures in our DFT code, with a search for lower electronic states (102 atoms): 179 s on 16 vCPUs (AMD EPYC).", "RPBE single points on 3 structures in our DFT code, with a search for lower electronic states (102 atoms): 175 s on 16 vCPUs (Intel Xeon).", "HSE06-D3(BJ) single points on 3 structures in our DFT code, with a search for lower electronic states (102 atoms): 37 s on one H100.", "ωB97M-V single points on 3 structures in our DFT code, with a search for lower electronic states (102 atoms): 67 s on one H100.", "r²SCAN+rVV10 force constants by finite differences in our DFT code, 4 runs (100 to 102 atoms): 327 to 926 s each on 16 vCPUs (AMD EPYC, Intel Xeon).", "r²SCAN+rVV10 force constants by finite differences in our DFT code (2 atoms): 78 s on 8 vCPUs (AMD EPYC).", "single points of a molecule or a capped cluster in HSE06-D3(BJ), ωB97M-V, r²SCAN+rVV10, in a triple-zeta basis, in our DFT code, 5 runs (2 to 13 atoms): 7 to 20 s each on 8 vCPUs (Intel Xeon).", "CCSD(T) of a molecule or a capped cluster in a triple-zeta basis, with MP2 in a quadruple-zeta one, in our DFT code, 4 runs (11 to 13 atoms): 29 to 60 s each on 16 vCPUs (AMD EPYC, Intel Xeon).", "CCSD(T) of a molecule or a capped cluster in a triple-zeta basis, with MP2 in a quadruple-zeta one, in our DFT code (2 atoms): 8 s on 8 vCPUs (Intel Xeon)."]}